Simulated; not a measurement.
{"formula": "KNa2LiRh2O6", "space_group": "C2/m", "property": "magnetic ground state among collinear orders", "method": {"name": "r²SCAN", "program": "dft", "known_error": "On insulators without a U in our tests, it told rightly whether a magnet has a net moment or is an antiferromagnet in 124 of 135, missed measured ordered moments by 0.4 μB on average, and gave an order to 9 of 22 that really have none. Its competing phases and elements may have used any of our builds. Put on one zero, their energies agreed within 0.13 meV per atom in nine of ten, but about one magnetic run in fifty ended in another state."}, "notes": ["The moments are spins alone, and a site's is that within a sphere whose radius is about 0.4 of its atom's shortest bond. That holds only a third to three quarters of a 4d or 5d ion's spin.", "A label such as O2 counts that element's sites, in the structure's order."], "caution": "Some of these results are doubtful; see the notes after them.", "structure": {"cell": {"a": 5.361, "b": 9.312, "c": 5.713, "beta": 108.44}, "sites": [["K", "2a", 0, 0, 0], ["Na", "4g", 0, 0.3419, 0], ["Li", "2d", 0, 0.5, 0.5], ["Rh", "4h", 0, 0.17, 0.5], ["O", "4i", 0.2312, 0, 0.6777], ["O", "8j", 0.2416, 0.3127, 0.6994]], "relaxed_in": "r²SCAN", "starting_structure": "a calculated one from the Open Quantum Materials Database"}, "values": {"magnetic_order": "antiferromagnetic", "kind_of_order_is_decided_in_this_method": true, "net_moment_μB_per_formula_unit": 0.0, "site_moments_μB": {"Rh": [0.5, -0.5], "O2": [0.12, -0.12]}, "list_of_orders": [{"order": "spins opposed in none of the Rh–Rh pairs at 3.07 Å, none at 3.15 Å and all at 5.71 Å", "energy_meV_per_magnetic_atom": -1.5}, {"order": "parallel spins", "energy_meV_per_magnetic_atom": 0}, {"order": "the ground state's order (spins opposed in none of the Rh–Rh pairs at 3.07 Å, all at 3.15 Å and all at 5.71 Å)", "energy_meV_per_magnetic_atom": 12.8}, {"order": "spins opposed in none of the Rh–Rh pairs at 3.07 Å, all at 3.15 Å and none at 5.71 Å", "energy_meV_per_magnetic_atom": 13.4}, {"order": "spins opposed in all of the Rh–Rh pairs at 3.07 Å, all at 3.15 Å and none at 5.71 Å", "energy_meV_per_magnetic_atom": 34}]}, "ground_state": {"method": "r²SCAN", "program": "dft", "energy_above_hull_meV_per_atom": 32}, "notes_on_the_results": {"notes": ["By their coarse meshes of k-points, the list's energies can be several meV off.", "Spins are parallel out to 3.07 Å, and opposed in all of the Rh–Rh pairs at 3.17 Å.", "This is the lowest state found from 14 collinear starts. The list's distances and energies, per Rh, are from rougher runs with fewer k-points, on the structure relaxed from parallel spins. With the two compared states relaxed and with the full k-points, this state lies 5.6 meV per Rh below parallel spins. The order that is lowest in the list has no final run to set against this one, so the pattern of the opposed spins is in doubt. The list leaves out further states, from +17.4 up.", "Without a U, the gap in r²SCAN of a compound with moments on an open d shell can be several times too narrow.", "The ground state leaves out spin–orbit coupling, which is strong on Rh, and can change or remove the moments, and with them the order and any gap."]}}